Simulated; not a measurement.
{"formula": "YMg3Pd2", "space_group": "Immm", "property": "optical response and colour of a metal", "method": {"name": "r²SCAN", "program": "dft", "known_error": "In our tests on 21 metals, its reflectance near 633 nm missed the measured one by 4 percentage points in the median, but by 19 to 28 in copper, TiN and AuAl₂, and in an earlier test by 38 in VN."}, "notes": ["The spectrum is that of independent particles, without local fields or spin–orbit coupling. The free electrons' damping isn't calculated, but taken as 0.1 eV. The transitions between bands are smeared by 0.1 eV, and their lifetimes, which would smooth peaks and dips, are left out.", "A reflectance is a flat surface's at normal incidence, and the colour is that of its mirror reflection in daylight. They and ε are means over polarisations. The film is free-standing and has that mean ε, and the sunlight is AM1.5G. The sphere is far smaller than the wavelength, and a value for a range is a mean over photon energy.", "The lowest plasmon is taken as the first energy at which ε₁ rises through zero with an ε₂ under 2, or under 5 if that zero is sharp. The strongest peak of energy loss can lie far higher. Over 8 eV ε₁ often grazes zero, so the plasmon can be many eV wide, and another zero could have counted. Its energy hasn't been tested against measurement."], "values": {"unscreened_plasma_energy_of_free_electrons_eV": 4.09, "least_unscreened_plasma_energy_over_polarisations_eV": 3.07, "polarisation_of_plasmon_and_onset": "along a", "lowest_plasmon_eV": 10.38, "interband_onset_eV": null, "reflectance_percent": {"450 nm": 57, "550 nm": 68, "633 nm": 68, "650 nm": 68}, "permittivity_at_633_nm": {"ε1": -11, "ε2": 14}, "interband_ε2": {"0.5 eV": 135, "0.75 eV": 74, "1 eV": 34, "1.25 eV": 24, "1.5 eV": 15, "2 eV": 13, "3 eV": 6.6, "5 eV": 4.8}, "plasmonic_quality_−ε1/ε2_at_633_nm": 0.82, "colour_CIELAB": {"L*": 86, "a*": -4, "b*": 8, "C*": 9}, "sunlight_absorbed_by_an_opaque_piece_percent": 28, "daylight_through_a_10_nm_film_percent": 34, "width_of_hyperbolic_range_eV": 0.0, "absorption_of_a_small_sphere_in_water_um2_per_um3": {"400 to 700 nm": 27, "700 to 1350 nm": 4.1}, "mean_interband_ε2_from_800_to_2500_nm": 49}, "structure": {"cell": {"a": 3.966, "b": 9.131, "c": 13.716}, "sites": [["Y", "4i", 0, 0, 0.13], ["Mg", "4g", 0, 0.3421, 0], ["Mg", "8l", 0, 0.196, 0.3315], ["Pd", "4h", 0, 0.351, 0.5], ["Pd", "4j", 0.5, 0, 0.2991]], "relaxed_in": "r²SCAN", "starting_structure": "a calculated one from the Alexandria database"}, "ground_state": {"method": "r²SCAN", "program": "dft", "energy_above_hull_meV_per_atom": 71, "magnetic_order": "none"}, "notes_on_the_results": {"notes": ["The free electrons' plasma energy is 4.09 eV (5.0 along a, 4.0 along b and 3.1 along c). The plasmon is given for light polarised along a, where the crystal conducts best. With the transitions between bands, the lowest plasmon lies at 10.38 eV, where that polarisation's ε₁ rises through zero and ε₂, with the free electrons' part, is 1.1.", "For light polarised along a, the ε₂ of the transitions between bands is already over 1 at 0.3 eV, the lowest energy that is looked at, so no onset is given. A clear window, in which it stays under 1 just above the plasmon, is looked for only where the plasmon lies under 5 eV.", "At 633 nm, depending on the polarisation, it reflects 67% along a, 64% along b and 71% along c, a contrast of 7 points.", "The absorption of a small sphere of it in water has no strong, clear peak between 0.5 and 5 eV, but rises to 106 μm² per μm³ by 5 eV. The sphere's plasmon needs ε₁ near −3.5 and a small ε₂.", "The remaining notes are on the crystal's structure and ground state.", "The crystal's relaxation began in space group C2/m with 12 atoms in the primitive cell, and ended within 0.03 Å of the higher symmetry of space group Immm."]}, "run_times": {"this_property": ["r²SCAN single point with independent-particle optics (12 atoms, 288 k-points, 144-point k-mesh for the optics, 181 bands, k·p interpolation between the k-points): 2.8 min on 4 vCPUs (AMD EPYC)."]}}